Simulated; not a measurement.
{"formula": "VCrMnAl", "space_group": "F-43m", "property": "surface energy and work function", "of": {"face": "(1 1 0)", "termination": "VCrMnAl, with VCrMnAl at 2.10 Å beneath it as cut"}, "method": {"name": "r²SCAN on a slab", "program": "dft", "known_error": "In our r²SCAN tests on four faces of Fe and Ni, work functions were 0.25 to 1.0 eV too low, and Fe's mean surface energy matched measurement; other magnets' are untested."}, "notes": ["The slab was started in the crystal's magnetic order, and no other was tried at the face.", "The surface stress is rough: in our test on one face of a metal, it went from 0.8 to 1.9 N/m with the mesh and the thickness.", "The moments are sizes, for each element's outermost atoms, however deep those lie. Each is within a sphere whose radius is about 0.4 of its atom's shortest bond, so a change in that bond at the face changes the value by that alone.", "The cut breaks 16.0 Cr–Mn (2.97 Å), 16.0 V–Al (2.97 Å), 8.0 Cr–Al (2.57 Å), 8.0 Mn–Al (2.57 Å), 8.0 V–Cr (2.57 Å) and 8.0 V–Mn (2.57 Å) bonds per nm², for the two new faces together.", "The slab is bare and stoichiometric. A learned potential (PET-OMat) chose its cut and starting positions, from which r²SCAN relaxed it. A reconstruction may have been missed, and no other thickness was tried.", "The remaining notes are on the crystal's structure and ground state.", "r²SCAN can give a metal moments that are too large, or that the real one lacks, and can choose the wrong order."], "structure": {"cell": {"a": 5.94}, "sites": [["V", "4a", 0, 0, 0], ["Cr", "4c", 0.25, 0.25, 0.25], ["Mn", "4d", 0.75, 0.75, 0.75], ["Al", "4b", 0.5, 0.5, 0.5]], "relaxed_in": "r²SCAN", "starting_structure": "a calculated one from the Open Quantum Materials Database", "slab": {"atoms": 20, "thickness_A": 10.5, "surface_cell": {"a": 4.2, "b": 5.94, "gamma": 90.0}}}, "values": {"surface_energy_J_per_m2": 2.22, "work_function_eV": 4.6, "tensile_surface_stress_averaged_over_directions_N_per_m": -1.6, "outer_atoms_move_out_from_slab_middle_A": {"V": -0.03, "Cr": 0.1, "Mn": 0.04, "Al": 0.07}, "moment_within_spheres_of_topmost_atoms_μB": {"V": 1.96, "Cr": 3.17, "Mn": 3.52}, "their_moment_within_spheres_in_the_crystal_μB": {"V": 1.59, "Cr": 2.22, "Mn": 2.53}}, "ground_state": {"method": "r²SCAN", "program": "dft", "energy_above_hull_meV_per_atom": 0, "magnetic_order": "ferrimagnetic"}, "run_times": {"this_property": ["The learned potential PET-OMat, first guess at the structure, which DFT may not use (4 atoms): 14 s on 4 vCPUs (Intel Xeon).", "The learned potential PET-OMat, screening and relaxations of candidate slabs, 3 runs (at most 96 atoms): from 21 s (1 face) to 58 s (7 faces) on 16 vCPUs (AMD EPYC), summing to 1.7 min.", "r²SCAN relaxation in a fixed cell, 4 runs (spin-polarised, cell with vacuum): from 25 s (12 atoms, 81 k-points, 6 steps) to 82 s (24 atoms, 45 k-points, 6 steps) on 16 vCPUs, summing to 3.2 min.", "r²SCAN single point, 5 runs (spin-polarised): from 17 s (12 atoms, 169 k-points, cell with vacuum) to 2.2 min (24 atoms, 104 k-points, cell with vacuum) on 16 vCPUs (AMD EPYC), summing to 5.5 min.", "r²SCAN single point, 3 runs (4 atoms, spin-polarised): from 74 s (3,211 k-points) to 2.5 min (4,030 k-points) on 4 vCPUs (AMD EPYC), summing to 5.1 min.", "Together these used 3.1 vCPU-hours.", "These runs were for 4 cuts of its faces together."]}}